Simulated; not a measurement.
{"formula": "La6CoAg2", "space_group": "P2_1/c", "property": "electric field gradients and quadrupole couplings", "method": {"name": "r²SCAN", "program": "dft", "known_error": "In our tests on 74 crystals, 83 quadrupole couplings of various elements lay typically 10% from the measured ones, and within 25% four times in five, though small ones can be far off."}, "notes": ["The gradients are for atoms at rest. Vzz is the tensor's principal value of largest size. A coupling is the size of eQVzz/h, for the isotope's tabulated quadrupole moment Q (Stone, IAEA, INDC(NDS)-0833, 2021). A site's number counts its element's sites in the structure's order.", "At La1, La2, La3 and Ag, a coarser mesh of k-points may change the gradient by up to a quarter, or by 0.04 × 10²¹ V/m² where it is small.", "The remaining notes are on the crystal's structure and ground state.", "r²SCAN puts the magnetic metals Cr, Fe and Co too low in energy beside many of their compounds, so one that has been made can seem unstable, most of all where that element is among its competing phases."], "caution": "Some of these results are doubtful; see the notes after them.", "values": {"sites": {"La1": {"Vzz_1e21_V_per_m2": -6.31, "asymmetry": 0.52, "isotope": "139La", "quadrupole_coupling_size_MHz": 31.5, "highest_NQR_line_MHz": 6.55}, "La2": {"Vzz_1e21_V_per_m2": 8.36, "asymmetry": 0.63, "isotope": "139La", "quadrupole_coupling_size_MHz": 41.6, "highest_NQR_line_MHz": 8.55}, "La3": {"Vzz_1e21_V_per_m2": -7.42, "asymmetry": 0.83, "isotope": "139La", "quadrupole_coupling_size_MHz": 37.0, "highest_NQR_line_MHz": 7.33}, "Co": {"Vzz_1e21_V_per_m2": -4.14, "asymmetry": 0.47, "Vzz_axis": "towards a neighbouring La", "isotope": "59Co", "quadrupole_coupling_size_MHz": 42.0, "highest_NQR_line_MHz": 8.8}, "Ag": {"Vzz_1e21_V_per_m2": -3.4, "asymmetry": 0.89}}}, "structure": {"cell": {"a": 7.173, "b": 7.49, "c": 12.522, "beta": 122.26}, "sites": [["La", "4e", 0.1371, 0.02, 0.2535], ["La", "4e", 0.247, 0.7034, 0.0574], ["La", "4e", 0.3434, 0.2006, 0.0509], ["Co", "2a", 0, 0, 0], ["Ag", "4e", 0.3023, 0.0771, 0.7638]], "relaxed_in": "r²SCAN", "starting_structure": "a calculated one from the Alexandria database"}, "ground_state": {"method": "r²SCAN", "program": "dft", "energy_above_hull_meV_per_atom": 42, "magnetic_order": "none"}, "notes_on_the_results": {"notes": ["By Löwdin's projections, Co's d orbitals hold 7.98 electrons, and dxy + dx²−y² − (dxz + dyz)/2 − dz² is 0.00, with z along the axis of Vzz. These counts move charge from anions to cations, so they compare only between sites with like neighbours, and to about 0.03 electron. A positive imbalance makes Vzz more positive, but uneven p orbitals, which aren't counted, often outweigh it.", "Where the asymmetry is near 1, Vzz's sign and axis say little."]}, "run_times": {"this_property": ["r²SCAN single point with electric field gradients, 2 runs (18 atoms): 39 s (168 k-points) and 59 s (350 k-points) on 16 vCPUs.", "r²SCAN single point (18 atoms, 168 k-points): 2.0 min on 16 vCPUs (Intel Xeon).", "Together these used 58 vCPU-minutes."]}}